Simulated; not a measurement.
{"formula": "RbSnSbTe3", "space_group": "P2_1/m", "property": "electric field gradients and quadrupole couplings", "method": {"name": "r²SCAN+rVV10", "program": "dft", "known_error": "In our tests on 74 crystals, 83 quadrupole couplings of various elements lay typically 10% from the measured ones, and within 25% four times in five, though small ones can be far off."}, "notes": ["The gradients are for atoms at rest. Vzz is the tensor's principal value of largest size. A coupling is the size of eQVzz/h, for the isotope's tabulated quadrupole moment Q (Stone, IAEA, INDC(NDS)-0833, 2021). A site's number counts its element's sites in the structure's order.", "Spin–orbit coupling is left out, which can move the gradients at and beside Sn, Sb and Te. In our tests it moved some heavy elements' by next to nothing, and Bi's in Bi₂Se₃ by over half.", "The remaining notes are on the crystal's structure and ground state.", "Without spin–orbit coupling, a narrow gap in r²SCAN+rVV10 of a compound of Sb, Te, Hg or Tl can be too wide as well as too narrow.", "With spin–orbit coupling a gap in r²SCAN+rVV10 is usually too narrow, so it needn't be nearer the real one than the gap without."], "structure": {"cell": {"a": 9.381, "b": 4.382, "c": 11.751, "beta": 109.91}, "sites": [["Rb", "2e", 0.2266, 0.25, 0.275], ["Sn", "2e", 0.1282, 0.25, 0.5524], ["Sb", "2e", 0.6337, 0.25, 0.1536], ["Te", "2e", 0.1192, 0.25, 0.7935], ["Te", "2e", 0.6076, 0.25, 0.8968], ["Te", "2e", 0.6501, 0.25, 0.4289]], "relaxed_in": "r²SCAN+rVV10", "starting_structure": "a calculated one from the Alexandria database"}, "values": {"sites": {"Rb": {"Vzz_1e21_V_per_m2": -2.26, "asymmetry": 0.34, "isotope": "87Rb", "quadrupole_coupling_size_MHz": 7.3, "highest_NQR_line_MHz": 3.72}, "Sn": {"Vzz_1e21_V_per_m2": -9.66, "asymmetry": 0.04}, "Sb": {"Vzz_1e21_V_per_m2": -2.5, "asymmetry": 0.67, "Vzz_axis": "at 22° to its shortest bond (to Te)", "isotope": "121Sb", "quadrupole_coupling_size_MHz": 32.8, "highest_NQR_line_MHz": 9.17}, "Te1": {"Vzz_1e21_V_per_m2": 14.2, "asymmetry": 0.09}, "Te2": {"Vzz_1e21_V_per_m2": 7.42, "asymmetry": 0.54}, "Te3": {"Vzz_1e21_V_per_m2": -14.0, "asymmetry": 0.69}}}, "ground_state": {"method": "r²SCAN+rVV10", "program": "dft", "energy_above_hull_meV_per_atom": 12, "magnetic_order": "none"}, "notes_on_the_results": {"notes": ["By Löwdin's projections, Sb's p orbital along the axis of Vzz holds 0.88 electrons, and the two across it 0.87 each on average. These counts move charge from anions to cations, so they compare only between sites with like neighbours, and to about 0.03 electron. In our tests an imbalance of under 0.2 electron followed the gradient poorly."]}, "run_times": {"this_property": ["r²SCAN+rVV10 single point with electric field gradients (12 atoms, 96 k-points): 31 s on 16 vCPUs (Intel Xeon).", "r²SCAN+rVV10 single point (12 atoms, 96 k-points): 24 s on 16 vCPUs (Intel Xeon).", "Together these used 15 vCPU-minutes."]}}